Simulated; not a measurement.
{"formula": "Ta4W3Ir", "space_group": "Pmmm", "property": "orbital make-up of the electronic states", "method": {"name": "r²SCAN, with Löwdin's projections of the states", "program": "our DFT code", "known_error": "In our tests on 61 crystals, our DFT code and VASP agreed within 0.05 eV on a centre and 1 point on a share nine times in ten, but another choice of orbitals often changes a share by 10 to 60% of itself, and typically moves a centre by 0.1 eV, or by 0.3 for an early metal's d and 0.7 for a metal's p."}, "notes": ["Our DFT code projects the states on free atoms' orbitals, made orthogonal by Löwdin's method, and our own script averages over energy, so counts and shares are approximate.", "A shell's centre is the mean energy of the middle 80% of its filled states, over all its element's atoms, and its marks are the means around their 10% and 90% points. Its count includes its share of the bonds, so a formally empty shell has one too.", "Energies are from the Fermi level, and states are counted down to −12 eV, or −17 for Ta 5d and W 5d. A shell may have gaps between its marks, so its centre is a mean and needn't be a level. Weight in a distant band can pull a mark far out, and the centre too.", "Densities of states are of both spins, and are converged to about 5%, except beside narrow peaks and in dips. Those at the Fermi level are averaged over about 0.1 eV, so beside a steep edge they take in its tail.", "The rest of the states lies in shells that aren't named, such as most elements' outer s, or in no orbital, as between the atoms. Most metals' empty p shells aren't projected on, so their neighbours' counts and shares take in part of that weight.", "These states are calculated without spin–orbit coupling, which would split Ir 5d, Ta 5d and W 5d."], "values": {"filled_shells": {"Ta 5d": {"electrons_per_atom": 3.9, "centre_eV": -2.72, "lower_mark_eV": -5.2, "upper_mark_eV": -0.9}, "W 5d": {"electrons_per_atom": 5.0, "centre_eV": -2.32, "lower_mark_eV": -4.6, "upper_mark_eV": -0.7}, "Ir 5d": {"electrons_per_atom": 7.8, "centre_eV": -3.95, "lower_mark_eV": -5.5, "upper_mark_eV": -1.7}}, "states_at_the_fermi_level_per_eV_per_atom": 0.5, "mean_states_per_eV_per_atom_in_ranges_from_the_fermi_level": {"−1.5 to 0 eV": 0.9, "−0.3 to 0 eV": 0.46, "0 to 0.3 eV": 0.47, "0 to 1.5 eV": 0.57}, "shares_at_the_fermi_level_percent": {"W 5d": 41, "Ta 5d": 31, "Ir 5d": 11, "the rest": 17}, "states_at_the_fermi_level_per_eV_per_atom_of_its_element": {"Ta 5d": 0.31, "W 5d": 0.55, "Ir 5d": 0.44}}, "structure": {"cell": {"a": 3.239, "b": 4.54, "c": 9.04}, "sites": [["Ta", "1a", 0, 0, 0], ["Ta", "1c", 0, 0, 0.5], ["Ta", "2r", 0, 0.5, 0.25], ["W", "1f", 0.5, 0.5, 0], ["W", "2s", 0.5, 0, 0.2543], ["Ir", "1h", 0.5, 0.5, 0.5]], "relaxed_in": "r²SCAN", "starting_structure": "a calculated one from the Alexandria database"}, "ground_state": {"method": "r²SCAN", "program": "our DFT code", "energy_above_hull_meV_per_atom": 49, "magnetic_order": "none"}, "notes_on_the_results": {"notes": ["Within 1.5 eV of the Fermi level the density of states, per eV and atom and averaged over about 0.1 eV, is highest (1.41) at −1.20 eV. It stays above half of that from −2.93 to −0.58 eV, which reaches beyond those 1.5 eV. Within 1.5 eV of the Fermi level it is lowest (0.41) at +0.35 eV."]}, "run_times": {"this_property": ["Our DFT code, r²SCAN single point with density of states (8 atoms, 352 k-points, 2,400-point k-mesh for the density of states): 31 s on 16 vCPUs (AMD EPYC)."]}}